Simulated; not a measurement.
{"formula": "Rb4NaPu3O12", "space_group": "Im-3m", "property": "relaxed structure and formation energy", "method": {"name": "r²SCAN", "program": "dft", "known_error": "On compounds of Pa to Cm in our tests, with or without rVV10, it missed over 50 measured formation enthalpies by 0.07 to 0.08 eV per atom and 147 volumes by 2.2% on average."}, "notes": ["A learned potential took the relaxation's first steps, and DFT finished it. No distortion of lower symmetry was looked for, except any that an order of spins or orbitals brings, so the crystal may be unstable against one.", "The values with spin–orbit coupling rest on a further run, with no atom moved and the spins started along c. All the others leave it out. With Pa to Cm we haven't tested the coupling's effect on the formation energy against measurement, and it can differ much between functionals and between programs.", "The hull is built from a list of measured and predicted phases of these elements, in the same method. Most of those were relaxed by a learned potential and then loosely by DFT, which in a few left the potential's cell as it was.", "In our tests the cohesive energies of Th to Cm missed by up to 1 eV per atom.", "The density takes Pu's mass number as 244.", "A label such as O1 counts that element's sites, in the structure's order.", "The formation energy is relative to bcc Rb, bcc Na, distorted δ-Pu (not its usual form, antiferromagnetic in r²SCAN, unlike the real metal) and O₂ molecules.", "Our list of phases has no other structure of this formula, so none was compared.", "A partly filled 5f shell has several states in r²SCAN, and a calculation can end in one that is up to 0.1 eV per atom above the lowest, with another gap and another ranking of the magnetic orders.", "The moments on plutonium are the spins alone, without the orbital moment, which opposes the spin and is usually as large or larger. The real moments on plutonium, and their order, may be quite different, or they may vanish.", "Plutonium has no stable isotope, so this crystal is radioactive.", "With spin–orbit coupling a gap in r²SCAN is usually too narrow, so it needn't be nearer the real one than the gap without.", "r²SCAN can choose the wrong magnetic order, or give one to a crystal that really has none."], "caution": "Some of these results are doubtful; see the notes after them.", "structure": {"cell": {"a": 8.635}, "sites": [["Rb", "8c", 0.25, 0.25, 0.25], ["Na", "2a", 0, 0, 0], ["Pu", "6b", 0, 0.5, 0.5], ["O", "12d", 0.25, 0, 0.5], ["O", "12e", 0.2854, 0, 0]], "relaxed_in": "r²SCAN", "before_relaxation": {"source": "a calculated one from the Alexandria database", "space_group": "Im-3m", "cell": {"a": 8.712}, "sites": [["Rb", "8c", 0.25, 0.25, 0.25], ["Na", "2a", 0, 0, 0], ["Pu", "6b", 0, 0.5, 0.5], ["O", "12d", 0.25, 0, 0.5], ["O", "12e", 0.2843, 0, 0]]}}, "values": {"formation_energy_eV_per_atom": -2.488, "energy_above_hull_meV_per_atom": 0, "cohesive_energy_eV_per_atom": 4.88, "band_gap_eV": 0.53, "gap_is_direct": false, "least_direct_gap_eV": 0.68, "density_g_per_cm3": 6.65, "volume_Å3_per_atom": 16.09, "magnetic_order": "ferrimagnetic", "kind_of_order_is_decided_in_this_method": true, "net_moment_μB_per_formula_unit": 3.0, "formation_energy_with_spin_orbit_eV_per_atom": -2.562, "band_gap_with_spin_orbit_eV": 0.41, "dimensions_of_bonding": 3, "is_polar": false, "nearest_neighbours_Å": {"Pu–O": 1.85, "Na–O": 2.46, "Rb–O": 3.05}, "neighbours": {"Rb": "12 O (6 at 3.05 and 6 at 3.07 Å) [RbO₁₂ cuboctahedron]", "Na": "6 O at 2.46 Å [NaO₆ octahedron]", "Pu": "6 O (2 at 1.85 and 4 at 2.16 Å, the nearest two 180° apart) [PuO₆ octahedron, uneven bonds]", "O1": "2 Pu at 2.16 Å (180° apart) and 4 Rb at 3.05 Å", "O2": "1 Pu at 1.85 Å, 1 Na at 2.46 Å and 4 Rb at 3.07 Å"}, "shortest_distances_of_other_pairs_Å": {"Rb–Na": 3.74, "Rb–Pu": 3.74}, "lowest_mixture_of_other_formulas": [{"formula": "Rb2PuO4", "space_group": "I4/mmm", "share_of_atoms": 0.42, "formation_energy_eV_per_atom": -2.46, "structure_is_from": "the Materials Project"}, {"formula": "RbPuO4", "space_group": "P2_1/c", "share_of_atoms": 0.24, "formation_energy_eV_per_atom": -2.411, "structure_is_by_analogy": true}, {"formula": "Rb2Pu2O7", "space_group": "P-1", "share_of_atoms": 0.22, "formation_energy_eV_per_atom": -2.613, "structure_is_by_analogy": true}, {"formula": "Na5PuO6", "space_group": "C2/m", "share_of_atoms": 0.12, "formation_energy_eV_per_atom": -2.166, "structure_is_by_analogy": true}], "energy_above_that_mixture_meV_per_atom": -42}, "notes_on_the_results": {"notes": ["Through its 6 O, Na shares corners with 6 Pu. Through its 6 O, Pu shares corners with 2 Na and 4 Pu (Pu–O–Pu 180°). That count leaves out Rb.", "The relaxed crystal is itself among the listed phases, one from Alexandria.", "A distortion to a lower symmetry strains the crystal by up to 0.2% and shifts atoms by up to 0.08 Å, which is averaged out in the structure that is given. Before that averaging, 2/3 of Pu has 6 O (2 at 1.85, 2 at 2.16 and 2 at 2.24 Å) and 1/3 has 6 O (2 at 1.87 and 4 at 2.08 Å).", "The band gap is indirect, from N to Γ. Both edges of the gap belong to the majority spin. The least direct gap within one spin lies at Γ. r²SCAN puts the filled 5f levels of plutonium too high and the empty ones too low, so the real gap may be much wider than r²SCAN's, as it was by 1.5 to 2 eV in our tests of three dioxides.", "Spin–orbit coupling changes the gap by at most a third, and on average narrows the direct gaps by under a third of the least one, so the bands are taken not to be inverted by it."]}, "run_times": {"relaxation_and_ground_state": ["The learned potential PET-OMat, first guess at the structure, which DFT may not use (20 atoms): 9 s on 4 vCPUs (Intel Xeon).", "r²SCAN single point, 12 runs (20 atoms): from 10 s (5×5×5 k-mesh, light settings) to 61 s (4×4×4 k-mesh, spin-polarised, light settings) on 4 vCPUs, summing to 6.3 min.", "r²SCAN single point, 35 runs (spin-polarised): from 13 s (20 atoms, 3×3×3 k-mesh) to 9.7 min (80 atoms, 32 k-points, light settings) on 16 vCPUs, summing to 51 min.", "r²SCAN relaxation, 4 runs (20 atoms, spin-polarised): from 36 s (5×5×5 k-mesh, 2 steps) to 3.4 min (4×4×4 k-mesh, 11 steps) on 16 vCPUs (AMD EPYC), summing to 6.8 min.", "r²SCAN single point with band energies, 3 runs (20 atoms, spin-polarised): from 26 s (36 k-points, bands at 14 k-points) to 69 s (108 k-points, bands at 138 k-points) on 16 vCPUs (AMD EPYC), summing to 2.2 min.", "r²SCAN+SOC single point with band energies, 2 runs (20 atoms, 36 k-points): 3.2 min (bands at 14 k-points) and 6.9 min (with a search for the band edges over many further k-points) on 16 vCPUs (AMD EPYC).", "Together these used 19 vCPU-hours."]}}